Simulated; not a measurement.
{"material": "amorphous Si₆₄Ca₂₆B₁₀ oxynitride with 39% N", "family": "silicate glasses and oxynitrides", "design": {"base": "Si", "second": "B", "second_percent": 10, "third": "Ca", "third_percent": 26, "fourth": null, "fourth_percent": 0, "nitrogen": 39}, "nominal_atomic_percent": {"B": 4.14, "Ca": 10.77, "N": 22.85, "O": 35.73, "Si": 26.51}, "method": "One cell of this glass, which learned potentials quenched from the melt and DFT then relaxed. One cell's values scatter about the glass's. Springs kept the hot anions from pairing. So fast a quench leaves more disorder than a real glass has, and the composition may really crystallise or unmix. VASP then calculated the cells in r²SCAN+rVV10 at one k-point, without spin. A cell counts as relaxed if no force is over 0.15 eV/Å. A learned potential proposes how the ions follow a strain or a field, and directions in which it slides are pinned. That can leave one cell's modulus a fifth too high. The moduli are Voigt's averages, an upper bound. Neighbours are counted within 1.32 times the cation's usual distance to its three nearest anions, and their means are over the cations. The mean bond length averages each kind of bond's median. The formation energy is from the elements' crystals and molecules, whose runs had their own cutoff and k-meshes, with no correction. The electrons' responses are plain r²SCAN's. The spectrum is of independent electrons on a finer mesh, with the empty bands raised by HSE06's shift. Tauc's line is fitted where α is 30,000 to 200,000 per cm, and no gap is given where it ends well below the cells' lowest transitions. The index is at 633 nm, from ε∞ in a finite field, with that spectrum's dispersion.", "check_against_measurements": {"summary": "Against measurements on dense films and bulk glasses of oxides and oxynitrides, this method's mean error, and its root-mean-square error in a change, were: density 1% low and 5% (45 cases); Young's modulus 18% low and 21% (29 cases); index 1% high and 3% (34 cases); dielectric constant κ 3% low and 37% (76 cases); Tauc gap 13% low and 23% (31 cases, and 1 with no value). Over amorphous materials of all sorts, they were 1% high and 2% for 50 bond lengths, and 1% high and 13% for 53 coordination numbers. No formation energy or thermal conductivity was compared.", "properties": {"density": {"bar": "met", "least_change_taken_as_resolved": "12%"}, "Young's modulus": {"bar": "missed, with an error in a change of 21% (23% among films), against a bar of 11% and 64% for predicting no change", "least_change_taken_as_resolved": "26%"}, "refractive index": {"bar": "missed, with an error in a change of 4.1% among films, against a bar of 3.5% and 19% for predicting no change", "least_change_taken_as_resolved": "7%"}, "dielectric constant κ": {"bar": "missed, with an error in a change of 37% (45% among films), against a bar of 15% and 90% for predicting no change", "least_change_taken_as_resolved": "45%"}, "Tauc gap": {"bar": "missed, with an error in a change of 23%, against a bar of 9% and 39% for predicting no change", "least_change_taken_as_resolved": "26%"}, "mean bond length": {"bar": "missed, with an error in a change of 2.7% among films, against a bar of 2% and 22% for predicting no change", "least_change_taken_as_resolved": "4%"}, "mean coordination number": {"bar": "missed, with an error in a change of 13% (15% among films), against a bar of 10% and 69% for predicting no change", "least_change_taken_as_resolved": "17%"}}}, "atoms_in_the_cell": {"B": 4, "Ca": 11, "N": 24, "O": 37, "Si": 28}, "density_g_per_cm3": 2.761, "youngs_modulus_gpa": 106.075, "mean_coordination": 4.442, "mean_bond_length_angstrom": 1.936, "formation_energy_ev_per_atom": -2.283, "bulk_modulus_gpa": 71.831, "shear_modulus_gpa": 42.299, "failures": [], "structure_from_the_learned_potential": {"cubic_cell_side_angstrom": 11.0, "positions_angstrom": {"B": [[7.034, 3.526, 3.52], [6.69, 9.922, 2.846], [5.986, 5.858, 10.721], [9.067, 4.697, 2.333]], "Ca": [[9.038, 8.862, 3.606], [5.325, 9.784, 5.585], [5.251, 10.0, 8.809], [8.716, 5.019, 9.033], [8.674, 1.273, 2.74], [3.353, 10.12, 1.2], [9.758, 8.031, 7.238], [1.846, 1.337, 3.082], [5.446, 1.954, 10.977], [5.266, 5.297, 2.589], [4.947, 2.285, 5.91]], "N": [[3.325, 6.411, 1.241], [5.885, 2.737, 3.557], [7.297, 4.522, 4.581], [1.485, 5.407, 3.226], [2.33, 2.97, 4.817], [7.171, 6.647, 2.764], [8.885, 0.594, 5.802], [7.399, 9.567, 9.832], [6.978, 9.198, 1.642], [1.314, 4.303, 0.671], [10.267, 0.91, 10.502], [9.24, 4.888, 0.923], [8.279, 7.068, 5.397], [2.932, 8.479, 10.262], [1.863, 2.335, 9.688], [7.316, 7.696, 7.918], [10.737, 4.24, 9.71], [9.61, 5.505, 3.4], [0.122, 9.168, 10.757], [4.737, 6.109, 9.862], [7.982, 2.947, 10.336], [6.904, 7.002, 10.838], [6.218, 4.653, 0.42], [8.009, 3.625, 2.413]], "O": [[3.768, 9.348, 7.222], [5.306, 10.599, 0.134], [2.964, 2.171, 7.236], [4.227, 0.88, 9.251], [4.034, 1.242, 1.977], [7.73, 0.651, 0.306], [0.677, 1.228, 6.217], [4.342, 3.319, 9.296], [10.233, 5.969, 7.689], [1.598, 10.773, 9.324], [9.136, 7.848, 1.273], [1.253, 8.534, 8.1], [0.19, 6.587, 0.241], [6.321, 0.252, 6.959], [0.189, 7.803, 3.698], [7.197, 2.605, 6.615], [6.889, 9.461, 4.072], [1.253, 0.399, 0.772], [2.427, 5.002, 9.214], [9.235, 7.494, 9.681], [0.321, 5.827, 5.451], [4.418, 4.838, 7.32], [9.45, 3.937, 6.247], [5.532, 6.889, 5.989], [8.361, 1.056, 8.508], [9.847, 10.445, 1.957], [6.428, 0.302, 2.655], [3.785, 5.346, 4.798], [3.328, 4.067, 2.552], [1.908, 8.656, 5.501], [10.802, 10.007, 4.911], [10.652, 1.417, 3.825], [0.893, 3.805, 7.013], [2.985, 6.859, 6.913], [4.51, 0.593, 4.491], [1.911, 9.933, 3.146], [7.277, 5.155, 7.145]], "Si": [[8.637, 1.424, 10.073], [0.962, 1.011, 10.189], [10.153, 7.791, 0.012], [4.178, 6.028, 6.231], [0.127, 6.138, 3.879], [10.765, 4.986, 0.209], [7.762, 3.94, 0.647], [7.586, 7.98, 9.519], [7.108, 6.76, 6.595], [10.701, 10.62, 0.649], [3.317, 2.066, 8.827], [8.058, 6.04, 4.069], [10.436, 0.668, 5.245], [1.505, 9.159, 9.636], [2.311, 5.164, 1.726], [7.487, 7.543, 1.407], [1.053, 9.151, 4.231], [3.51, 7.003, 10.725], [2.508, 8.42, 6.981], [1.631, 2.552, 6.274], [4.027, 4.874, 8.916], [7.837, 4.008, 6.109], [10.732, 4.896, 6.647], [2.628, 4.388, 4.047], [1.351, 3.952, 9.932], [6.871, 10.21, 0.241], [5.151, 1.265, 3.161], [7.772, 1.005, 6.965]]}}, "structure_relaxed_by_dft": {"cubic_cell_side_angstrom": 10.976, "positions_angstrom": {"B": [[7.006, 3.517, 3.528], [6.655, 9.894, 2.853], [5.98, 5.837, 10.692], [9.053, 4.675, 2.336]], "Ca": [[8.995, 8.864, 3.649], [5.268, 9.776, 5.572], [5.258, 9.967, 8.787], [8.69, 5.015, 9.024], [8.658, 1.259, 2.751], [3.338, 10.112, 1.164], [9.746, 8.012, 7.239], [1.855, 1.35, 3.054], [5.44, 1.945, 10.955], [5.249, 5.281, 2.561], [4.93, 2.293, 5.891]], "N": [[3.348, 6.376, 1.207], [5.846, 2.745, 3.566], [7.267, 4.517, 4.591], [1.479, 5.404, 3.2], [2.327, 2.968, 4.808], [7.146, 6.632, 2.769], [8.848, 0.579, 5.752], [7.432, 9.558, 9.83], [6.971, 9.183, 1.656], [1.322, 4.278, 0.654], [10.232, 0.911, 10.478], [9.231, 4.853, 0.926], [8.27, 7.057, 5.399], [2.927, 8.463, 10.216], [1.853, 2.332, 9.644], [7.31, 7.702, 7.911], [10.709, 4.235, 9.676], [9.582, 5.491, 3.4], [0.123, 9.148, 10.739], [4.746, 6.09, 9.806], [7.947, 2.945, 10.293], [6.891, 6.989, 10.825], [6.203, 4.633, 0.421], [7.981, 3.608, 2.414]], "O": [[3.748, 9.334, 7.223], [5.301, 10.558, 0.138], [2.966, 2.141, 7.213], [4.214, 0.853, 9.251], [4.022, 1.256, 1.948], [7.708, 0.671, 0.324], [0.672, 1.225, 6.212], [4.337, 3.297, 9.277], [10.209, 5.962, 7.686], [1.58, 10.751, 9.283], [9.124, 7.826, 1.292], [1.228, 8.509, 8.067], [0.207, 6.568, 0.268], [6.295, 0.249, 6.939], [0.175, 7.794, 3.692], [7.174, 2.596, 6.602], [6.831, 9.422, 4.083], [1.25, 0.408, 0.765], [2.43, 4.996, 9.177], [9.228, 7.46, 9.676], [0.327, 5.807, 5.441], [4.411, 4.79, 7.277], [9.428, 3.926, 6.256], [5.519, 6.88, 5.992], [8.354, 1.055, 8.469], [9.821, 10.422, 1.964], [6.406, 0.307, 2.665], [3.775, 5.357, 4.773], [3.322, 4.054, 2.544], [1.928, 8.623, 5.47], [10.795, 9.995, 4.894], [10.637, 1.436, 3.81], [0.903, 3.795, 7.015], [2.98, 6.835, 6.917], [4.467, 0.604, 4.472], [1.919, 9.911, 3.117], [7.255, 5.155, 7.146]], "Si": [[8.611, 1.426, 10.042], [0.949, 1.017, 10.152], [10.146, 7.771, 0.033], [4.168, 6.008, 6.217], [0.122, 6.125, 3.866], [10.752, 4.969, 0.206], [7.747, 3.919, 0.649], [7.587, 7.968, 9.512], [7.095, 6.761, 6.595], [10.67, 10.599, 0.649], [3.312, 2.042, 8.807], [8.033, 6.029, 4.074], [10.416, 0.672, 5.228], [1.496, 9.139, 9.605], [2.314, 5.152, 1.706], [7.475, 7.527, 1.415], [1.06, 9.13, 4.21], [3.512, 6.984, 10.669], [2.495, 8.396, 6.966], [1.635, 2.545, 6.264], [4.031, 4.852, 8.882], [7.812, 4.005, 6.111], [10.716, 4.885, 6.646], [2.615, 4.388, 4.034], [1.349, 3.947, 9.887], [6.872, 10.194, 0.254], [5.127, 1.274, 3.146], [7.75, 1.0, 6.934]]}}, "run_times": ["melt and quench on the learned potential PET-MAD-S 1.6 (with VASP's single points, to correct its pressure), 6 runs (96 to 104 atoms): 6,966 to 10,180 s each on 4 vCPUs (AMD EPYC).", "r²SCAN+rVV10 relaxation in VASP, 6 runs (96 to 104 atoms): 192 to 731 s each on 16 vCPUs (AMD EPYC, Intel Xeon).", "r²SCAN response to a field in VASP, 4 runs (96 to 97 atoms): 684 to 1,124 s each on 16 vCPUs (AMD EPYC, Intel Xeon).", "r²SCAN+rVV10 force constants in VASP, 4 runs (96 to 97 atoms): 311 to 598 s each on 16 vCPUs (AMD EPYC).", "r²SCAN+rVV10 elastic constants in VASP, 6 runs (96 to 104 atoms): 444 to 1,217 s each on 16 vCPUs (AMD EPYC, Intel Xeon).", "HSE06 levels in VASP, 4 runs (96 to 97 atoms): 87 to 188 s each on 16 vCPUs (AMD EPYC).", "r²SCAN optical spectrum in VASP, 4 runs (96 to 97 atoms): 452 to 714 s each on 16 vCPUs (AMD EPYC, Intel Xeon)."]}